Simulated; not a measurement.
{"formula": "Ca6Zn5Al", "space_group": "Cmmm", "property": "relaxed structure and formation energy", "method": {"name": "r²SCAN", "program": "dft", "known_error": "On alloys and other crystals with few anions or none in our tests, it missed measured formation enthalpies by 0.05 eV per atom and volumes by 1.5% on average. Its competing phases and elements may have used any of our builds. Put on one zero, their energies agreed within 0.13 meV per atom in nine of ten, but about one magnetic run in fifty ended in another state."}, "notes": ["A learned potential took the relaxation's first steps, and DFT finished it. No distortion of lower symmetry was looked for, except any that an order of spins or orbitals brings, so the crystal may be unstable against one.", "The hull is built from a list of measured and predicted phases of these elements, in the same method. Most of those were relaxed by a learned potential and then loosely by DFT, which in a few left the potential's cell as it was.", "The states at the Fermi level are averaged over about 0.1 eV.", "A label such as Ca1 counts that element's sites, in the structure's order.", "The formation energy is relative to fcc Ca, hcp Zn and fcc Al.", "Our list of phases has no other structure of this formula, so none was compared."], "structure": {"cell": {"a": 5.145, "b": 15.514, "c": 7.413}, "sites": [["Ca", "4k", 0, 0, 0.2433], ["Ca", "8n", 0, 0.3316, 0.2482], ["Zn", "2b", 0.5, 0, 0], ["Zn", "4i", 0, 0.1675, 0], ["Zn", "4j", 0, 0.1584, 0.5], ["Al", "2c", 0.5, 0, 0.5]], "relaxed_in": "r²SCAN", "before_relaxation": {"source": "a calculated one from the Alexandria database", "space_group": "Cmmm", "cell": {"a": 5.164, "b": 15.518, "c": 7.514}, "sites": [["Ca", "4k", 0, 0, 0.2446], ["Ca", "8n", 0, 0.3321, 0.2486], ["Zn", "2b", 0.5, 0, 0], ["Zn", "4i", 0, 0.1668, 0], ["Zn", "4j", 0, 0.1589, 0.5], ["Al", "2c", 0.5, 0, 0.5]]}}, "values": {"formation_energy_eV_per_atom": -0.229, "energy_above_hull_meV_per_atom": 33, "cohesive_energy_eV_per_atom": 2.18, "band_gap_eV": 0.0, "states_at_fermi_level_per_eV_per_atom": 0.6, "unenhanced_sommerfeld_coefficient_mJ_per_K2_per_mol_of_atoms": 1.43, "density_g_per_cm3": 3.34, "volume_Å3_per_atom": 24.65, "magnetic_order": "none", "dimensions_of_bonding": 3, "is_polar": false, "nearest_neighbours_Å": {"Ca–Zn": 3.11, "Ca–Al": 3.2}, "neighbours": {"Ca1": "6 Zn (2 at 3.11, 2 at 3.14 and 2 at 3.16 Å), 2 Al at 3.20 Å and 5 Ca (1 at 3.61 and 4 at 3.67 Å)", "Ca2": "7 Zn at 3.14 to 3.27 Å, 1 Al at 3.21 Å and 6 Ca at 3.61 to 3.73 Å", "Zn1": "8 Ca (4 at 3.14 and 4 at 3.20 Å)", "Zn2": "8 Ca (2 at 3.14 and 6 at 3.16 Å)", "Zn3": "8 Ca (2 at 3.11, 4 at 3.18 and 2 at 3.27 Å)", "Al": "8 Ca (4 at 3.20 and 4 at 3.21 Å)"}, "shortest_distances_of_other_pairs_Å": {"Zn–Al": 3.56, "Zn–Zn": 3.63}, "lowest_mixture_of_other_formulas": [{"formula": "CaZn", "space_group": "Pnma", "share_of_atoms": 0.521, "formation_energy_eV_per_atom": -0.252, "structure_is_by_analogy": true}, {"formula": "Ca3Zn3Al", "space_group": "Cmcm", "share_of_atoms": 0.365, "formation_energy_eV_per_atom": -0.303, "structure_is_by_analogy": true}, {"formula": "Ca8Al3", "space_group": "P-1", "share_of_atoms": 0.115, "formation_energy_eV_per_atom": -0.185, "structure_is_from": "the Materials Project"}], "energy_above_that_mixture_meV_per_atom": 33}, "notes_on_the_results": {"notes": ["The relaxed crystal is itself among the listed phases, one from Alexandria.", "No lower state came from starting with parallel or opposed spins."]}, "run_times": {"relaxation_and_ground_state": ["The learned potential PET-MAD, first guess at the structure, which DFT may not use (12 atoms): 10 s on 4 vCPUs (AMD EPYC).", "r²SCAN single point, 10 runs (12 atoms): from 14 s (120 k-points, light settings) to 46 s (120 k-points, spin-polarised, light settings) on 4 vCPUs (AMD EPYC), summing to 4.7 min.", "r²SCAN single point (12 atoms, 320 k-points): 11 s on 16 vCPUs (AMD EPYC).", "r²SCAN relaxation, 2 runs (12 atoms): 8 s (144 k-points, 5 steps) and 16 s (320 k-points, 4 steps) on 16 vCPUs (AMD EPYC).", "r²SCAN single point with band energies (12 atoms, 144 k-points, bands at 134 k-points): 17 s on 16 vCPUs (AMD EPYC).", "Together these used 33 vCPU-minutes."]}}